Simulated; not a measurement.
{"formula": "Hf2RuPd", "space_group": "Fm-3m", "property": "orbital make-up of the electronic states", "method": {"name": "r²SCAN, with Löwdin's projections of the states", "program": "our DFT code", "known_error": "In our tests on 61 crystals, our DFT code and VASP agreed within 0.05 eV on a centre and 1 point on a share nine times in ten, but another choice of orbitals often changes a share by 10 to 60% of itself, and typically moves a centre by 0.1 eV, or by 0.3 for an early metal's d and 0.7 for a metal's p."}, "notes": ["Our DFT code projects the states on free atoms' orbitals, made orthogonal by Löwdin's method, and our own script averages over energy, so counts and shares are approximate.", "A shell's centre is the mean energy of the middle 80% of its filled states, over all its element's atoms, and its marks are the means around their 10% and 90% points. Its count includes its share of the bonds, so a formally empty shell has one too.", "Energies are from the Fermi level, and states are counted down to −12 eV, or −17 for Hf 5d. A shell may have gaps between its marks, so its centre is a mean and needn't be a level. Weight in a distant band can pull a mark far out, and the centre too.", "Densities of states are of both spins, and are converged to about 5%, except beside narrow peaks and in dips. Those at the Fermi level are averaged over about 0.1 eV, so beside a steep edge they take in its tail.", "The rest of the states lies in shells that aren't named, such as most elements' outer s, or in no orbital, as between the atoms. Most metals' empty p shells aren't projected on, so their neighbours' counts and shares take in part of that weight.", "These states are calculated without spin–orbit coupling, which would split Hf 5d."], "structure": {"cell": {"a": 6.541}, "sites": [["Hf", "8c", 0.25, 0.25, 0.25], ["Ru", "4a", 0, 0, 0], ["Pd", "4b", 0.5, 0.5, 0.5]], "relaxed_in": "r²SCAN", "starting_structure": "a calculated one from the Alexandria database"}, "values": {"filled_shells": {"Hf 5d": {"electrons_per_atom": 2.9, "centre_eV": -2.99, "lower_mark_eV": -5.1, "upper_mark_eV": -0.4}, "Ru 4d": {"electrons_per_atom": 7.4, "centre_eV": -2.79, "lower_mark_eV": -4.6, "upper_mark_eV": -1.7}, "Pd 4d": {"electrons_per_atom": 9.2, "centre_eV": -4.23, "lower_mark_eV": -5.2, "upper_mark_eV": -2.1}}, "states_at_the_fermi_level_per_eV_per_atom": 0.71, "mean_states_per_eV_per_atom_in_ranges_from_the_fermi_level": {"−1.5 to 0 eV": 0.46, "−0.3 to 0 eV": 0.68, "0 to 0.3 eV": 0.63, "0 to 1.5 eV": 0.92}, "shares_at_the_fermi_level_percent": {"Hf 5d": 56, "Pd 4d": 14, "Ru 4d": 12, "the rest": 19}, "states_at_the_fermi_level_per_eV_per_atom_of_its_element": {"Hf 5d": 0.79, "Ru 4d": 0.33, "Pd 4d": 0.39}}, "ground_state": {"method": "r²SCAN", "program": "our DFT code", "energy_above_hull_meV_per_atom": 89, "magnetic_order": "none"}, "notes_on_the_results": {"notes": ["Within 1.5 eV of the Fermi level the density of states, per eV and atom and averaged over about 0.1 eV, is highest (1.32) at +1.20 eV. Within 1.5 eV of the Fermi level it is lowest (0.29) at −1.10 eV."]}, "run_times": {"this_property": ["Our DFT code, r²SCAN single point with density of states (4 atoms, 10×10×10 k-mesh, 17×17×17 k-mesh for the density of states): 20 s on 4 vCPUs (Intel Xeon)."]}}